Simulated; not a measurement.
{"formula": "W2Mn4Al3C3", "space_group": "C2/c", "property": "magnetic ground state among collinear orders", "method": {"name": "r²SCAN", "program": "dft", "known_error": "On metals of V to Ni other than oxides and halides in our tests, it told rightly whether a magnet has a net moment or is an antiferromagnet in 82 of 96, made strong magnets' net moments 14% too large on average, and gave moments to 13 of 22 that have no magnetic order. Its competing phases and elements may have used any of our builds. Put on one zero, their energies agreed within 0.13 meV per atom in nine of ten, but about one magnetic run in fifty ended in another state."}, "notes": ["The moments are spins alone, and a site's is that within a sphere whose radius is about 0.4 of its atom's shortest bond.", "A label such as Mn1 counts that element's sites, in the structure's order.", "The values with spin–orbit coupling rest on a further run, with no atom moved and the spins started along c. All the others leave it out.", "Plain r²SCAN's moments in the antiferromagnetic metals that we tested were about right where the measured ones are large, but 1 to 2 μB too high where those are about 2 μB or less. Plain r²SCAN also gives moments, small or large, to many metals that have no magnetic order."], "caution": "Some of these results are doubtful; see the notes after them.", "structure": {"cell": {"a": 8.84, "b": 5.063, "c": 13.59, "beta": 102.55}, "sites": [["W", "8f", 0.0579, 0.0868, 0.9162], ["Mn", "8f", 0.1129, 0.4197, 0.0895], ["Mn", "8f", 0.2187, 0.414, 0.4108], ["Al", "4e", 0, 0.5922, 0.25], ["Al", "8f", 0.1612, 0.0758, 0.2501], ["C", "4c", 0.25, 0.25, 0], ["C", "8f", 0.0857, 0.2577, 0.4998]], "relaxed_in": "r²SCAN", "starting_structure": "a calculated one from the Open Quantum Materials Database"}, "values": {"magnetic_order": "antiferromagnetic", "kind_of_order_is_decided_in_this_method": true, "net_moment_μB_per_formula_unit": 0.0, "site_moments_μB": {"Mn1": [2.67, -2.67], "Mn2": [2.68, -2.68]}, "with_spin_orbit": {"sizes_of_spin_moments_μB": {"Mn": 2.67}}, "without_it_on_the_same_k_points": {"sizes_of_spin_moments_μB": {"Mn": 2.68}}, "list_of_orders": [{"order": "the ground state's order (spins opposed in all of the Mn2–Mn2 pairs at 2.90 Å, all of the Mn1–Mn1 pairs at 2.90 Å, 2/3 of the Mn1–Mn2 pairs at 2.92 Å and none at 4.26 Å)", "energy_meV_per_magnetic_atom": -27}, {"order": "spins opposed in none of the Mn2–Mn2 pairs at 2.90 Å, none of the Mn1–Mn1 pairs at 2.90 Å, all of the Mn1–Mn2 pairs at 2.92 Å and none at 4.26 Å", "energy_meV_per_magnetic_atom": -8.5}, {"order": "parallel spins", "energy_meV_per_magnetic_atom": 0}]}, "ground_state": {"method": "r²SCAN", "program": "dft", "energy_above_hull_meV_per_atom": 111}, "notes_on_the_results": {"notes": ["By their coarse meshes of k-points, the list's energies can be several meV off.", "The crystal's relaxation moved far from the starting structure.", "Spins are opposed in all of the Mn2–Mn2 pairs at 2.89 Å and in all of the Mn1–Mn1 pairs at 2.91 Å.", "This is the lowest state found from 24 collinear starts. The list's distances and energies, per Mn, are from rougher runs with fewer k-points, on the structure relaxed from parallel spins. With the two compared states relaxed and with the full k-points, this state lies 36 meV per Mn below parallel spins. The list leaves out further states, from +3.7 up."]}}